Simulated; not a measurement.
{"formula": "YbMo6S8", "space_group": "R-3", "property": "band gap", "method": {"name": "HSE06, without phonons or spin–orbit coupling", "program": "dft", "known_error": "We have no test on such magnets, and in our tests on 44 magnetic insulators of 3d metals HSE06 missed the measured gap by 0.7 eV on average."}, "notes": ["HSE06 with spin–orbit coupling isn't set up here for magnets.", "Spin–orbit coupling, which is left out, splits a partly filled f shell, and may change this gap markedly.", "An atomic sphere holds only a third to three quarters of a 4d or 5d ion's spin.", "The remaining notes are on the crystal's structure and ground state.", "r²SCAN binds trivalent Yb too weakly, by about 0.6 eV for each Yb atom beyond its usual error, and divalent YbCl₂ by 0.4, in our tests against measurement. It also puts Yb's filled 4f levels too high, which narrows the gap of a compound of divalent Yb or closes it.", "r²SCAN can give a metal moments that are too large, or that the real one lacks, and can choose the wrong order."], "caution": "Some of these results are doubtful; see the notes after them.", "structure": {"cell": {"a": 9.172, "c": 11.337}, "sites": [["Yb", "3a", 0, 0, 0], ["Mo", "18f", 0.0173, 0.1746, 0.4022], ["S", "6c", 0, 0, 0.2387], ["S", "18f", 0.0014, 0.378, 0.251]], "relaxed_in": "r²SCAN", "starting_structure": "a measured one from the Crystallography Open Database"}, "values": {"band_gap_eV": 0.08, "gap_type": "direct", "valence_top_at": "Γ", "conduction_bottom_at": "Γ", "least_direct_gap_eV": 0.08, "band_gap_with_spin_orbit_eV": null, "sizes_of_the_largest_moments_within_atomic_spheres_μB": {"Mo": 0.17}}, "ground_state": {"method": "r²SCAN", "program": "dft", "energy_above_hull_meV_per_atom": 0, "band_gap_eV": 0.0, "band_gap_with_spin_orbit_eV": 0.0, "magnetic_order": "ferromagnetic", "kind_of_order_is_decided_in_this_method": false}, "notes_on_the_results": {"notes": ["Both edges belong to the minority spin.", "HSE06's run for the gap ends with other moments than the ground state's: the net moment per formula unit goes from 0.58 to 2.00 μB.", "The remaining notes are on the crystal's structure and ground state.", "The magnetic order is undecided, since the lowest states are too close to rank with confidence.", "The ground state's Fermi level lies about 0.3 eV below a gap of about 1.2 eV, with 2 holes between them for every 15 atoms.", "With an open 4f shell on Yb, the crystal may really have a gap: in our tests r²SCAN left none in NaYbS₂, to which HSE06 gave 2.2 eV."]}, "run_times": {"this_property": ["HSE06 single point with band energies, 9 runs (15 atoms, 54 k-points, spin-polarised): from 5.4 min (bands at 4 k-points) to 85 min (bands at 9 k-points) on 16 vCPUs (AMD EPYC), summing to 2.6 h.", "PBEsol+U single point, 4 runs (15 atoms, 3×3×3 k-mesh, spin-polarised): 29 s to 2.0 min each on 4 vCPUs (AMD EPYC), summing to 5.5 min.", "PBEsol+U search for the lowest filling of the orbitals (15 atoms, 3×3×3 k-mesh, spin-polarised, light settings): 9.0 min on 4 vCPUs (AMD EPYC).", "Together these used 42 vCPU-hours."]}}